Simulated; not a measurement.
{"formula": "LaMg2P2", "space_group": "P-3m1", "property": "Bader charges", "method": {"name": "r²SCAN, with Bader's analysis of the density", "program": "our DFT code", "known_error": "In our tests on over 100 crystals, our DFT code's and VASP's mean charges of an element differed by 0.01 e in the median, and by about 0.3 e at most, in perchlorates, where our DFT code's match a calculation with all the electrons."}, "notes": ["A Bader charge is not an oxidation state: in a salt it's usually smaller, and in an alloy it also counts how the atoms share the space.", "Our own script averages the atoms' charges, and gives any maximum of the density on a bond between two like atoms of a non-metal or metalloid to those atoms.", "Electrons between the atoms, as in an electride, count as an atom's unless the density has a maximum there."], "structure": {"cell": {"a": 4.255, "c": 7.122}, "sites": [["La", "1a", 0, 0, 0], ["Mg", "2d", "1/3", "2/3", 0.3671], ["P", "2d", "1/3", "2/3", 0.7375]], "relaxed_in": "r²SCAN", "starting_structure": "a calculated one from the Open Quantum Materials Database"}, "values": {"mean_charges_e": {"La": 1.52, "Mg": 1.6, "P": -2.36}, "mean_basin_volumes_Å3": {"La": 23.6, "Mg": 6.4, "P": 37.6}}, "ground_state": {"method": "r²SCAN", "program": "our DFT code", "energy_above_hull_meV_per_atom": 0, "magnetic_order": "none"}, "run_times": {"this_property": ["Our DFT code, r²SCAN single point with Bader charges (5 atoms, 972 k-points): 8 s on 4 vCPUs (AMD EPYC)."]}}